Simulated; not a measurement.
{"property": "hyperfine couplings of a paramagnetic defect, as ESR and ENDOR would see them", "host": "4H-SiC", "formula": "SiC", "defect": "As on a site of Si next to Mg on a site of Si", "symbol": "As_Si–Mg_Si", "charge": 1, "spin_S": "1", "lies_on": "the hexagonal site of Si and the quasi-cubic site of Si", "method": "Every coupling is calculated by DFT, and not measured, in the plane-wave PAW program VASP 6.6.1 (a patched build), with the tensors as in Szász, Hornos, Marsman and Gali (Phys. Rev. B 88, 075202). Each is under its method's name: the screened hybrid HSE06; DD-PBE0, an unscreened hybrid with a share of 1/ε∞ = 0.151 of exact exchange (with ε∞ from r²SCAN in our DFT code); the meta-GGA r²SCAN; or the GGA PBEsol. With less exact exchange a trapped carrier tends to spread further. The cell has 160 sites, on r²SCAN's lattice from our DFT code, with the Γ point alone, a cutoff of 405 eV and the PAW files As_GW, C, Mg_pv and Si_GW. The starting structure and the spin came from an earlier search over sites, shapes and spins, in r²SCAN and HSE06 in our DFT code. HSE06 relaxed it at that spin, aiming at forces under 0.05 eV/Å. Each method was then made self-consistent at that one structure and spin, from HSE06's orbitals. To show the one k-point's error, which is probably smaller in the hybrids, PBEsol was also run on a 2×2×2 Monkhorst–Pack mesh. The contact term includes VASP's perturbative term for the core's polarisation at C, which VASP finds with a GGA's potential in every method. It leaves out the frozen core's polarisation at As, Mg and Si. The calculation is scalar-relativistic, with no spin–orbit coupling, and so has no g shift and no orbital term. It has no vibrations either. Nuclear spins, moments and abundances are from EasySpin's table, after Stone (IAEA INDC(NDS)-0658 and 0650).", "lab_check": "For nuclei other than transition-metal guests' own, the method passed its check against 73 measured couplings of 45 centres: HSE06's median error in a coupling's size was 7%, with 65 within 30%. DD-PBE0's was 7%, r²SCAN's 10% and PBEsol's 19%. HSE06's median error in 16 measured quadrupole couplings' sizes was 8%, and 58 of 71 centres had the point group of their source's model. Signs weren't checked, and many of the measured values were read from abstracts or from others' tables. Another 8 measured centres have no finished calculation.", "known_error": "In tests in HSE06 on a few centres, the largest coupling of the atom with the most spin changed by up to 7% in a cell twice as large (5 centres, in SiC, AlN, Si₃N₄ and HfO₂), by up to 3% with a higher cutoff and finer grids (9 centres), and by under 1% when relaxed further (10). In the first two of those tests, weaker couplings changed by up to 11% and 6%. All of those were at the Γ point. For five more centres in smaller cells of InGaZnO₄, In₂O₃ and ZnO, three of them at a mean-value point, the higher cutoff and finer grids changed none by over 4%. In narrower gaps the spin reaches further, and the errors are larger: for Se⁺ in Si, in PBEsol, 512 sites on a mesh changed the nearest Si's coupling by about 20%, and a weaker one by over a factor of two. Each PAW file was tested on a few small radicals or free ions, against all-electron X2C in PySCF in the same functional, with the coupling's operator by our own code. Each isotope below has VASP's error in a for the worst test with s-like spin, and for the worst with pure p or d spin, whose a comes from polarisation alone, where there was such a test. Those errors are percentages of the all-electron HSE06 value, and a positive one lies on the side away from zero. With p or d spin, much of r²SCAN's and PBEsol's difference from HSE06 in a is this error in the core's treatment, so b and the atoms' spins compare the functionals more fairly. The field gradients weren't tested in that way. Quadrupole couplings of B, Zn, Ga, Ge and In may be somewhat off. Searching 61 defects again, with three times the random moves, found a lower state at 7 of their 183 stable charges (4%).", "definitions": "Couplings are for H = S·A·I, with the state's whole spin S, and include the sign of the isotope's magnetic moment. The isotropic part a is the contact term. The axial part b is half of the dipolar principal value of largest size, so an axial tensor has a + 2b along its axis and a − b across it. At g = 2, 28.0 MHz splits a line by 1 mT. Vzz is the electric field gradient's principal value of largest size, and η is |Vxx − Vyy|/|Vzz|. In the methods other than HSE06, b and Vzz are from the principal values whose axes lie nearest to HSE06's. An atom's spin is the net spin, in electrons, of all the space that is nearer to it than to any other atom, so a vacancy's is shared among its neighbours. The parts by angular momentum are those within its PAW sphere, which misses much of a diffuse orbital and can take in some of a neighbour's. Places are in Å from the defect's middle. They and the axes are in the Cartesian frame of the primitive cell below. A small v is a vacancy.", "structure_in_HSE06": {"in_words": "One As lies on a 4-fold site of Si, with 4 C at 1.87 to 1.94 Å. One Mg lies on a 4-fold site of Si, with 4 C at 2.07 to 2.13 Å. Those two atoms are 3.13 Å apart.", "atoms_as_element_x_y_z_spin": ["As 0.77 0.44 1.29 0.00", "Mg -0.77 -0.44 -1.29 0.10", "C -0.79 -0.46 0.79 0.01", "C 2.35 -0.45 0.63 0.00", "C 0.78 2.26 0.63 0.00", "C 0.80 0.46 3.23 0.00", "C -0.76 1.55 -1.96 0.37", "C 0.97 -1.43 -1.96 0.37", "C -2.52 -1.45 -1.97 0.51"]}, "spin_on_all_atoms_by_element": {"HSE06": {"As": 0.0, "C": 1.85, "Mg": 0.1, "Si": 0.05}, "DD-PBE0": {"As": 0.0, "C": 1.83, "Mg": 0.1, "Si": 0.07}, "r²SCAN": {"As": 0.0, "C": 1.86, "Mg": 0.1, "Si": 0.04}, "PBEsol": {"As": 0.0, "C": 1.78, "Mg": 0.08, "Si": 0.13}, "PBEsol on the mesh": {"As": 0.0, "C": 1.76, "Mg": 0.1, "Si": 0.14}}, "isotopes": {"²⁵Mg": {"I": "5/2", "γ/2π_MHz/T": -2.608, "Q_barn": 0.199, "natural_abundance_percent": 10.0, "tests_on_radicals": {"with s-like spin": {"all_electron_a_in_HSE06_MHz": -177, "VASP's_error_percent": {"HSE06": 0, "r²SCAN": -6, "PBEsol": 0}}, "VASP's_error_in_b_in_HSE06_percent": 1}}, "⁷⁵As": {"I": "3/2", "γ/2π_MHz/T": 7.315, "Q_barn": 0.314, "natural_abundance_percent": 100.0, "tests_on_radicals": {"with s-like spin": {"all_electron_a_in_HSE06_MHz": 1127, "VASP's_error_percent": {"HSE06": 2, "r²SCAN": -3, "PBEsol": 3}}, "with pure p spin": {"all_electron_a_in_HSE06_MHz": -25.0, "VASP's_error_percent": {"HSE06": 43, "r²SCAN": 218, "PBEsol": -30}}, "VASP's_error_in_b_in_HSE06_percent": 1}}, "¹³C": {"I": "1/2", "γ/2π_MHz/T": 10.708, "natural_abundance_percent": 1.07, "tests_on_radicals": {"with s-like spin": {"all_electron_a_in_HSE06_MHz": 288, "VASP's_error_percent": {"HSE06": 1, "r²SCAN": 9, "PBEsol": 5}}, "with pure p spin": {"all_electron_a_in_HSE06_MHz": 83.2, "VASP's_error_percent": {"HSE06": 5, "r²SCAN": 40, "PBEsol": 19}}, "VASP's_error_in_b_in_HSE06_percent": 3}}, "²⁹Si": {"I": "1/2", "γ/2π_MHz/T": -8.465, "natural_abundance_percent": 4.6832, "tests_on_radicals": {"with s-like spin": {"all_electron_a_in_HSE06_MHz": -416, "VASP's_error_percent": {"HSE06": 1, "r²SCAN": -5, "PBEsol": 2}}, "with pure p spin": {"all_electron_a_in_HSE06_MHz": -145, "VASP's_error_percent": {"HSE06": 3, "r²SCAN": -15, "PBEsol": 8}}, "VASP's_error_in_b_in_HSE06_percent": -1}}}, "about_the_shells": "No symmetry was imposed on the runs. The approximate point group has those of the crystal's operations that keep the nearby atoms within 0.07 Å (0.2 Å in a flexible network, if its bonds match), and the main spins and their couplings within 15%, in HSE06 or on a mesh if one was run. Spins and tensors are averaged over it, since the supercell and its k-point often have less symmetry than the defect. Where they split like nuclei by more than that, the group found is too low. A shell is the nuclei of one element that lie about as far from the defect's middle and whose principal values match within about 5% of the largest, by symmetry or by chance. Its values are their mean, and its place, neighbours and axis are those of one of them. Only the defect's own atoms, those with the most spin and the most strongly coupled are given, and none that lies nearly as close to the defect's image in the next cell. The values are for one frozen structure, whose spin can be gathered on fewer atoms than ESR finds. A real centre that hops or tunnels between like distortions shows their average, and one on another of the host's sites may differ.", "approximate_point_group": "Cs", "shells": [{"nucleus": "²⁵Mg", "count": 1, "role": "the defect's own", "place_Å": "-0.77 -0.44 -1.29", "from_the_nearest_atom_with_the_most_spin_Å": 2.13, "neighbours": "4 C at 2.07 to 2.13 Å", "spin_on_each_atom": {"HSE06": 0.101, "DD-PBE0": 0.097, "r²SCAN": 0.095, "PBEsol": 0.083, "PBEsol on the mesh": 0.095}, "spin_in_its_sphere_in_HSE06": {"s": -0.007, "p": 0.037, "d": 0.013}, "isotropic_a_MHz": {"HSE06": 8.93, "DD-PBE0": 6.9, "r²SCAN": 4.61, "PBEsol": 2.38, "PBEsol on the mesh": 2.08}, "axial_b_MHz": {"HSE06": 1.84, "DD-PBE0": 1.69, "r²SCAN": 1.6, "PBEsol": 1.3, "PBEsol on the mesh": 1.37}, "principal_values_in_HSE06_MHz": [12.6, 7.28, 6.9], "axis_of_b_in_HSE06": "-0.14 -0.08 0.99", "quadrupole_coupling_eQVzz/h_MHz": {"HSE06": -11.7, "DD-PBE0": -10.6, "r²SCAN": -9.87, "PBEsol": -7.68, "PBEsol on the mesh": -8.21}, "η_in_HSE06": 0.27}, {"nucleus": "⁷⁵As", "count": 1, "role": "the defect's own", "place_Å": "0.77 0.44 1.29", "from_the_nearest_atom_with_the_most_spin_Å": 5.0, "neighbours": "4 C at 1.87 to 1.94 Å", "spin_on_each_atom": {"HSE06": 0.001, "DD-PBE0": 0.001, "r²SCAN": 0.001, "PBEsol": 0.002, "PBEsol on the mesh": 0.002}, "spin_in_its_sphere_in_HSE06": {"p": 0.001}, "isotropic_a_MHz": {"HSE06": 0.49, "DD-PBE0": 0.34, "r²SCAN": 0.28, "PBEsol": 0.28, "PBEsol on the mesh": 0.36}, "axial_b_MHz": {"HSE06": 0.61, "DD-PBE0": 0.63, "r²SCAN": 0.62, "PBEsol": 0.61, "PBEsol on the mesh": 0.59}, "principal_values_in_HSE06_MHz": [1.73, -0.17, -0.07], "axis_of_b_in_HSE06": "0.79 0.46 0.40", "quadrupole_coupling_eQVzz/h_MHz": {"HSE06": -35.0, "DD-PBE0": -34.0, "r²SCAN": -32.9, "PBEsol": -32.2, "PBEsol on the mesh": -33.8}, "η_in_HSE06": 0.11}, {"nucleus": "¹³C", "count": 1, "role": "the one with the most spin in HSE06", "place_Å": "-2.52 -1.45 -1.97", "neighbours": "3 Si at 1.85 to 1.86 Å and 1 Mg at 2.13 Å", "spin_on_each_atom": {"HSE06": 0.51, "DD-PBE0": 0.464, "r²SCAN": 0.464, "PBEsol": 0.344, "PBEsol on the mesh": 0.378}, "spin_in_its_sphere_in_HSE06": {"s": 0.015, "p": 0.274}, "isotropic_a_MHz": {"HSE06": 20.9, "DD-PBE0": 17.1, "r²SCAN": 34.4, "PBEsol": 11.2, "PBEsol on the mesh": 12.5}, "core's_part_of_a_in_HSE06_MHz": -28.0, "axial_b_MHz": {"HSE06": 24.0, "DD-PBE0": 21.9, "r²SCAN": 22.4, "PBEsol": 15.6, "PBEsol on the mesh": 17.3}, "principal_values_in_HSE06_MHz": [68.9, -3.52, -2.57], "axis_of_b_in_HSE06": "0.83 0.48 0.28"}, {"nucleus": "¹³C", "count": 2, "place_Å": "0.97 -1.43 -1.96", "from_the_nearest_atom_with_the_most_spin_Å": 3.49, "neighbours": "3 Si at 1.84 to 1.85 Å and 1 Mg at 2.11 Å", "spin_on_each_atom": {"HSE06": 0.371, "DD-PBE0": 0.351, "r²SCAN": 0.342, "PBEsol": 0.295, "PBEsol on the mesh": 0.301}, "spin_in_its_sphere_in_HSE06": {"s": 0.011, "p": 0.206}, "isotropic_a_MHz": {"HSE06": 17.0, "DD-PBE0": 13.7, "r²SCAN": 24.5, "PBEsol": 9.71, "PBEsol on the mesh": 10.3}, "core's_part_of_a_in_HSE06_MHz": -21.2, "axial_b_MHz": {"HSE06": 17.5, "DD-PBE0": 16.4, "r²SCAN": 16.2, "PBEsol": 13.0, "PBEsol on the mesh": 13.6}, "principal_values_in_HSE06_MHz": [51.9, -1.48, 0.5], "axis_of_b_in_HSE06": "0.80 -0.55 -0.24"}, {"nucleus": "²⁹Si", "count": 1, "place_Å": "-2.32 -1.34 -3.82", "from_the_nearest_atom_with_the_most_spin_Å": 1.86, "neighbours": "4 C at 1.86 to 1.90 Å", "spin_on_each_atom": {"HSE06": 0.003, "DD-PBE0": 0.004, "r²SCAN": 0.001, "PBEsol": 0.008, "PBEsol on the mesh": 0.008}, "spin_in_its_sphere_in_HSE06": {"s": -0.003, "p": -0.008, "d": 0.011}, "isotropic_a_MHz": {"HSE06": 14.9, "DD-PBE0": 13.2, "r²SCAN": 13.9, "PBEsol": 8.85, "PBEsol on the mesh": 9.53}, "axial_b_MHz": {"HSE06": 0.14, "DD-PBE0": 0.1, "r²SCAN": 0.13, "PBEsol": -0.06, "PBEsol on the mesh": -0.13}, "principal_values_in_HSE06_MHz": [15.2, 14.9, 14.7], "axis_of_b_in_HSE06": "0.86 0.50 0.10"}, {"nucleus": "²⁹Si", "count": 2, "place_Å": "0.78 -3.12 -1.24", "from_the_nearest_atom_with_the_most_spin_Å": 3.77, "neighbours": "4 C at 1.85 to 1.89 Å", "spin_on_each_atom": {"HSE06": 0.005, "DD-PBE0": 0.007, "r²SCAN": 0.004, "PBEsol": 0.011, "PBEsol on the mesh": 0.01}, "spin_in_its_sphere_in_HSE06": {"s": -0.003, "d": 0.009}, "isotropic_a_MHz": {"HSE06": 13.8, "DD-PBE0": 12.1, "r²SCAN": 12.1, "PBEsol": 8.33, "PBEsol on the mesh": 6.36}, "axial_b_MHz": {"HSE06": -1.08, "DD-PBE0": -1.08, "r²SCAN": -1.05, "PBEsol": -0.97, "PBEsol on the mesh": -0.64}, "principal_values_in_HSE06_MHz": [15.1, 14.6, 11.7], "axis_of_b_in_HSE06": "-0.37 0.91 -0.19"}, {"nucleus": "²⁹Si", "count": 2, "place_Å": "-3.87 -0.42 -1.24", "from_the_nearest_atom_with_the_most_spin_Å": 1.85, "neighbours": "4 C at 1.85 to 1.88 Å", "spin_on_each_atom": {"HSE06": 0.003, "DD-PBE0": 0.005, "r²SCAN": 0.002, "PBEsol": 0.009, "PBEsol on the mesh": 0.009}, "spin_in_its_sphere_in_HSE06": {"s": -0.003, "p": -0.005, "d": 0.01}, "isotropic_a_MHz": {"HSE06": 14.4, "DD-PBE0": 12.7, "r²SCAN": 13.1, "PBEsol": 8.27, "PBEsol on the mesh": 8.2}, "axial_b_MHz": {"HSE06": -0.4, "DD-PBE0": -0.41, "r²SCAN": -0.4, "PBEsol": -0.36, "PBEsol on the mesh": -0.42}, "principal_values_in_HSE06_MHz": [15.1, 14.5, 13.6], "axis_of_b_in_HSE06": "0.89 -0.39 -0.24"}, {"nucleus": "¹³C", "count": 2, "place_Å": "-3.85 -4.01 -1.88", "from_the_nearest_atom_with_the_most_spin_Å": 2.88, "neighbours": "4 Si at 1.88 to 1.89 Å", "spin_on_each_atom": {"HSE06": 0.059, "DD-PBE0": 0.061, "r²SCAN": 0.062, "PBEsol": 0.06, "PBEsol on the mesh": 0.059}, "spin_in_its_sphere_in_HSE06": {"s": 0.003, "p": 0.035}, "isotropic_a_MHz": {"HSE06": 7.53, "DD-PBE0": 6.63, "r²SCAN": 8.83, "PBEsol": 5.09, "PBEsol on the mesh": 5.36}, "core's_part_of_a_in_HSE06_MHz": -3.54, "axial_b_MHz": {"HSE06": 3.31, "DD-PBE0": 3.37, "r²SCAN": 3.47, "PBEsol": 3.12, "PBEsol on the mesh": 3.12}, "principal_values_in_HSE06_MHz": [14.1, 4.28, 4.16], "axis_of_b_in_HSE06": "0.67 0.73 0.09"}], "zero_field_splitting": {"about": "It's for H = D(Sz² − S(S+1)/3) + E(Sx² − Sy²), and has only the electrons' magnetic dipole interaction, in one spin-polarised determinant. That leaves out spin–orbit coupling, which matters beside heavier atoms, or where two spins share one atom or a diatomic. It isn't corrected for spin contamination, which can change it by tens of per cent. A D or an E under about 150 MHz can be wholly the supercell's, and where E is near D/3, D's sign means little. Unless symmetry makes it zero, a small E beside a large D is rough, and is given only as a bound. It missed its check against 8 measured centres in diamond, SiC and h-BN: HSE06's median error in D's size was 42%, with 6 too large, and PBEsol's was 23%.", "D_MHz": {"HSE06": 1663, "DD-PBE0": 1563, "r²SCAN": 1632, "PBEsol": 1372}, "axis_in_HSE06": "-0.05 -0.03 1.00"}, "agreement_between_methods": {"about": "Each is against HSE06. The overlap is 1 − Σ|s − s′|/Σ(|s| + |s′|) over all atoms, and is 1 where their spins are the same. The counts and the mean are over the shells above that have a principal value of 5 MHz or more in HSE06, and the mean is of the changes' sizes, in the principal value whose axis lies nearest to that of HSE06's largest.", "DD-PBE0": {"overlap_of_the_atoms'_spins": 0.96, "shells_with_the_same_sign_of_a": "7 of 7", "same_strongest_shell": true, "mean_change_in_the_largest_principal_value_percent": 12}, "r²SCAN": {"overlap_of_the_atoms'_spins": 0.94, "shells_with_the_same_sign_of_a": "7 of 7", "same_strongest_shell": true, "mean_change_in_the_largest_principal_value_percent": 14}, "PBEsol": {"overlap_of_the_atoms'_spins": 0.83, "shells_with_the_same_sign_of_a": "7 of 7", "same_strongest_shell": true, "mean_change_in_the_largest_principal_value_percent": 40}}, "host_crystal": {"space_group": "P6_3mc", "primitive_cell_Å": ["3.0779 0.0000 0.0000", "-1.5390 2.6655 0.0000", "0.0000 0.0000 10.0772"], "supercell_matrix": [[0, 4, 0], [2, -1, -1], [-5, -2, 0]], "nearest_image_Å": 12.3}, "run_times": ["a rough start in PBEsol or PBEsol+U, an HSE06 relaxation, and the couplings in HSE06 and then in the three other methods, and in PBEsol on a mesh, in VASP (160 atoms): 4,473 s on 16 vCPUs (AMD EPYC)."]}